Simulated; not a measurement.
{"formula": "CsRb2Cd2Cl7", "space_group": "I4/mmm", "property": "orbital make-up of the electronic states", "method": {"name": "r²SCAN+rVV10, with Löwdin's projections of the states", "program": "our DFT code", "known_error": "In our tests on 61 crystals, our DFT code and VASP agreed within 0.05 eV on a centre and 1 point on a share nine times in ten, but another choice of orbitals often changes a share by 10 to 60% of itself, and typically moves a centre by 0.1 eV, or by 0.3 for an early metal's d and 0.7 for a metal's p."}, "notes": ["Our DFT code projects the states on free atoms' orbitals, made orthogonal by Löwdin's method, and our own script averages over energy, so counts and shares are approximate.", "A shell's centre is the mean energy of the middle 80% of its filled states, over all its element's atoms, and its marks are the means around their 10% and 90% points. Its count includes its share of the bonds, so a formally empty shell has one too.", "In our tests against measurement (in arXiv:1505.05245 and arXiv:2007.11150), r²SCAN put the d states of Zn and Cd 1.6 to 3.2 eV too high.", "Energies are from the valence-band top, and states are counted down to −17 eV. A shell may have gaps between its marks, so its centre is a mean and needn't be a level. Weight in a distant band can pull a mark far out, and the centre too.", "The shares of the highest filled and the lowest empty state are means over any states that are degenerate with them. Those within 0.3 eV can differ, since a flatter band nearby can outweigh that state.", "The empty d shell of Cs isn't projected on, so the other atoms' shares take in part of that weight.", "These states are calculated without spin–orbit coupling, which would split Cs 5p and Rb 4p.", "The remaining notes are on the crystal's structure and ground state.", "The gap of a halide in r²SCAN+rVV10 is typically 25 to 35% too narrow, by our tests."], "caution": "Some of these results are doubtful; see the notes after them.", "values": {"filled_shells": {"Cs 5p": {"electrons_per_atom": 6.0, "centre_eV": -5.87, "lower_mark_eV": -5.9, "upper_mark_eV": -5.6}, "Rb 4p": {"electrons_per_atom": 6.0, "centre_eV": -8.69, "lower_mark_eV": -8.7, "upper_mark_eV": -8.6}, "Cd 4d": {"electrons_per_atom": 10.0, "centre_eV": -6.59, "lower_mark_eV": -6.9, "upper_mark_eV": -6.0}, "Cl 3p": {"electrons_per_atom": 5.7, "centre_eV": -1.14, "lower_mark_eV": -3.0, "upper_mark_eV": -0.4}}, "shares_within_0.3_eV_of_the_valence_band_top_percent": {"Cl 3p": 94, "Cd 4d": 5, "the rest": 1}, "shares_within_0.3_eV_of_the_conduction_band_bottom_percent": {"Cl 3p": 12, "the rest": 88}, "shares_of_the_highest_filled_state_percent": {"Cl 3p": 88, "Cd 4d": 12}, "shares_of_the_lowest_empty_state_percent": {"Cl 3p": 10, "the rest": 90}}, "structure": {"cell": {"a": 5.201, "c": 26.413}, "sites": [["Cs", "2a", 0, 0, 0], ["Rb", "4e", 0, 0, 0.1809], ["Cd", "4e", 0, 0, 0.3996], ["Cl", "2b", 0, 0, 0.5], ["Cl", "4e", 0, 0, 0.3026], ["Cl", "8g", 0, 0.5, 0.0972]], "relaxed_in": "r²SCAN+rVV10", "starting_structure": "a calculated one from the Alexandria database"}, "ground_state": {"method": "r²SCAN+rVV10", "program": "our DFT code", "energy_above_hull_meV_per_atom": 7, "magnetic_order": "none"}, "notes_on_the_results": {"notes": ["The highest energy at which Cs 5p holds most of the states is −5.79 eV, and the next band begins 1.15 eV above that. The highest energy at which Rb 4p holds most of the states is −8.64 eV, and the next band begins 1.50 eV above that.", "The rest of the states lies in shells that aren't named, such as most elements' outer s, or in no orbital, as between the atoms. At the conduction-band bottom it is so large that the named shells are a poor description. Most metals' empty p shells aren't projected on, so their neighbours' counts and shares take in part of that weight."]}, "run_times": {"this_property": ["Our DFT code, r²SCAN+rVV10 single point with density of states (12 atoms, 5×5×5 k-mesh, 11×11×11 k-mesh for the density of states): 22 s on 16 vCPUs (Intel Xeon)."]}}